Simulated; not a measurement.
{"formula": "Zr2NbSn", "space_group": "P4/mmm", "property": "Mössbauer parameters", "of": {"nucleus": "119Sn"}, "method": {"name": "r²SCAN", "program": "dft", "known_error": "In our tests its isomer shifts missed 27 measured ones by 0.12 mm/s on average, and its splittings were typically a quarter off, and too large for tin(II)."}, "notes": ["The parameters are for atoms at rest. Velocities are for the γ ray of 23.87 keV. The splitting has the sign of eQVzz, for the excited level's tabulated quadrupole moment Q of −132 mb (Stone, IAEA, INDC(NDS)-0833, 2021).", "The isomer shift is against CaSnO₃ or SnO₂, from the density at the nucleus by a straight line that is fitted to the measured shifts of 27 sites. How well it ranks similar crystals hasn't been tested.", "Spin–orbit coupling is left out, which can move the gradients at and beside Sn. In our tests it moved some heavy elements' by next to nothing, and Bi's in Bi₂Se₃ by over half."], "values": {"sites": {"Sn": {"isomer_shift_mm_per_s": 1.67, "quadrupole_splitting_mm_per_s": 0.46, "Vzz_1e21_V_per_m2": -5.57, "asymmetry": 0, "Vzz_axis": "along c (towards a neighbouring Nb)"}}}, "structure": {"cell": {"a": 3.639, "c": 6.404}, "sites": [["Zr", "2g", 0, 0, 0.2414], ["Nb", "1c", 0.5, 0.5, 0], ["Sn", "1d", 0.5, 0.5, 0.5]], "relaxed_in": "r²SCAN", "starting_structure": "a calculated one from the Alexandria database"}, "ground_state": {"method": "r²SCAN", "program": "dft", "energy_above_hull_meV_per_atom": 90, "magnetic_order": "none"}, "notes_on_the_results": {"notes": ["By Löwdin's projections, Sn's valence shell holds 1.32 s and 3.08 p electrons, of which the p orbital along the axis of Vzz holds 1.08 electrons, and the two across it 1.00 each on average. These counts move charge from anions to cations, so they compare only between sites with like neighbours, and to about 0.03 electron. In our tests an imbalance of under 0.2 electron followed the gradient poorly. In a few test crystals an s electron was worth about +3.6 mm/s of shift, and a p electron −0.4."]}, "run_times": {"this_property": ["r²SCAN single point with electric field gradients (4 atoms, 11,616 k-points): 9 s on 16 vCPUs (AMD EPYC).", "r²SCAN single point with electric field gradients (4 atoms, 4,356 k-points): 25 s on 4 vCPUs (Intel Xeon).", "r²SCAN single point (4 atoms, 2,366 k-points): 16 s on 4 vCPUs (AMD EPYC).", "Together these used 5.1 vCPU-minutes."]}}